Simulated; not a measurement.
{"formula": "La(CN2)F", "space_group": "Cmcm", "property": "electric field gradients and quadrupole couplings", "method": {"name": "r²SCAN", "program": "dft", "known_error": "In our tests on 74 crystals, 83 quadrupole couplings of various elements lay typically 10% from the measured ones, and within 25% four times in five, though small ones can be far off."}, "notes": ["The gradients are for atoms at rest. Vzz is the tensor's principal value of largest size. A coupling is the size of eQVzz/h, for the isotope's tabulated quadrupole moment Q (Stone, IAEA, INDC(NDS)-0833, 2021).", "The remaining notes are on the crystal's structure and ground state.", "The gap in r²SCAN is typically 20 to 30% too narrow, by our tests."], "caution": "Some of these results are doubtful; see the notes after them.", "structure": {"cell": {"a": 3.876, "b": 8.735, "c": 7.841}, "sites": [["La", "4c", 0, 0.2774, 0.25], ["C", "4a", 0, 0, 0], ["N", "8f", 0, 0.1316, 0.5525], ["F", "4c", 0, 0.5822, 0.25]], "relaxed_in": "r²SCAN", "starting_structure": "a calculated one from the Materials Project"}, "values": {"sites": {"La": {"Vzz_1e21_V_per_m2": 12.1, "asymmetry": 0.39, "isotope": "139La", "quadrupole_coupling_size_MHz": 60.5, "highest_NQR_line_MHz": 12.8}, "C": {"Vzz_1e21_V_per_m2": -4.18, "asymmetry": 0.02}, "N": {"Vzz_1e21_V_per_m2": 1.0, "asymmetry": 0.82, "Vzz_axis": "towards a neighbouring C", "isotope": "14N", "quadrupole_coupling_size_MHz": 0.496, "highest_NQR_line_MHz": 0.473}, "F": {"Vzz_1e21_V_per_m2": -4.37, "asymmetry": 0.53}}}, "ground_state": {"method": "r²SCAN", "program": "dft", "energy_above_hull_meV_per_atom": 0, "magnetic_order": "none"}, "notes_on_the_results": {"notes": ["By Löwdin's projections, N's p orbital along the axis of Vzz holds 1.33 electrons, and the two across it 1.38 each on average. These counts move charge from anions to cations, so they compare only between sites with like neighbours, and to about 0.03 electron. So small an imbalance says little about the gradient.", "Where the asymmetry is near 1, Vzz's sign and axis say little."]}, "run_times": {"this_property": ["r²SCAN single point with electric field gradients (10 atoms, 320 k-points): 12 s on 4 vCPUs (Intel Xeon).", "r²SCAN single point (10 atoms, 320 k-points): 11 s on 4 vCPUs (Intel Xeon).", "Together these used 92 vCPU-seconds."]}}